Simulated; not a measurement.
{"material": "amorphous SiO₂/largely crystalline HfO₂ with an oxide layer of Tb, at 10.9×10¹⁴ cations/cm²", "family": "thinner and thicker dipole layers between amorphous silica and largely crystalline hafnia", "design": {"dopant": "Tb", "codopant": null, "share": 50, "cations": 12}, "added_cations_1e14_per_cm2": {"Tb": 10.88}, "method": "Learned potentials made this structure. NEP89 quenched the two films, and PET-MAD relaxed them, and then, with every mass set to 25 u, melted the middle of the stack at 5000 K, held it at 3200 K for 4.5 ps, cooled it to 1400 K in 9 ps and then to 100 K, and relaxed it. r²SCAN in our DFT code at 500 eV (PAW, Γ point, dipole correction) then relaxed it for up to 12 steps, towards 0.12 eV/Å. Atoms tagged 0 stayed where the potentials put them, and those tagged 2 moved as one body. The undoped stacks' and crystalline oxides' values were calculated beforehand in our DFT code, with the same PAW files. A threshold shift is the vacuum step of a blank, which is the same stack with a layer of HfO₂, less this stack's. The learned potential is poor for open 4f shells, so it melted Y in place of Tb, and only the DFT relaxation tells the two apart. There Tb is trivalent, with its 4f electrons held in the core, so their levels are left out of the gap. The blank's layer has as many cations as this one. What HSE06 adds to the blank is taken from a blank with eight. No cell was tested for whether bonds still join the silica to the hafnia.", "check_against_measurements": "At this dose the method failed its check. With La, Al and Y, mean shifts from the blank were 0.37 V off, where predicting no shift gives 0.29, though the three came out in the measured order. From the stack with no layer, which wasn't the check's zero, they were 0.20 V off. The measured values were interpolated or scaled from other doses, and the other elements and quantities are unchecked at this one. No measured shift was compared for Tb.", "limits": "There is no silicon channel, gate metal or fixed charge, and the layer was put at the interface by hand. The potentials have no explicit long-range electrostatics. PET-MAD's energies favour large dipoles more than r²SCAN's do, so it probably exaggerates differences between layers. The slab's free faces can set its gap. The melt's height is fixed by an assumed volume for each oxide, which the added thickness mostly repeats.", "note": "This is one small glass. Its step scatters from glass to glass by 0.6 to 1.2 V, depending on the layer, so only the mean of many is a prediction. A state's shares are as our DFT code divides it among the atoms, and another division would give other shares.", "caution": "Some of these results are doubtful; see the notes after them.", "zero_of_the_shifts": "The blank only adds HfO₂ to HfO₂, which should shift nothing, yet its vacuum step lies 0.41 ± 0.05 V from that of the stack with no layer, for an unknown cause. So the zero of these shifts is unsure by about that much, and those from the blank were mostly more negative than the measured ones.", "threshold_shift_of_all_cells_V": {"mean": -0.633, "standard_error": 0.089, "cells": 128, "mean_from_the_stack_with_no_layer": -0.223}, "r2SCAN": {"vacuum_step_hafnia_less_silica_eV": -1.086, "slab_gap_eV": 4.096, "highest_filled_state_shares": {"O": 0.94, "Si": 0.0, "Hf": 0.03, "Tb": 0.03}, "lowest_empty_state_shares": {"O": 0.53, "Si": 0.03, "Hf": 0.04, "Tb": 0.4}, "threshold_shift_V": -0.89, "largest_force_left_eV_per_angstrom": 0.084, "dopants": {"Tb": {"effective_coordination_number": 5.45, "oxygen_bond_angstrom": 2.274, "share_of_its_oxygens_on_Si": 0.37, "share_of_its_oxygens_on_Hf": 0.55}}, "Si_O_Si_bridges": 41, "oxygens_on_one_Si": 14, "O_O_bonds": 0}, "structure_from_the_learned_potentials": {"cell_angstrom": [10.5, 10.5, 31.0], "elements": "O O Si O Si O O O O O Si Si O O O O O O O Si O O Si O O O O O Si O O O O Si O Si O Si O O Si O O O Si O O O Si O Si Si Si Si Si O O O O O O O O O Si Si Si Si O Si O Si Hf O O O Hf Hf O O O O O O Hf Hf O O O O O O O O O O O O O O O Hf Hf O O Hf Hf O O Hf Hf O O O Hf O O Hf Hf Hf O Hf O O O O O Hf O O Hf Hf O Hf O O O O Hf Hf O O Hf Hf Tb Tb O Tb O O O O O O Tb O Tb O O O O O Tb O Tb Tb O O O Tb Tb Tb Tb O", "tags": "000100110111100000111011001101010000010101100100101111111100111110000000112212212121222121111221222222112111122221221122112121122211211112121112111111111111111111111111111111", "positions_angstrom": [[3.497, 2.172, 6.479], [4.709, 10.22, 8.806], [0.591, 2.062, 8.841], [7.401, 2.564, 9.39], [2.102, 1.363, 6.489], [1.678, 7.81, 5.381], [0.879, 2.086, 10.429], [4.777, 5.051, 13.263], [9.574, 1.588, 8.497], [8.46, 0.598, 10.796], [7.125, 4.051, 9.889], [0.889, 6.929, 15.952], [6.13, 4.288, 11.142], [1.025, 2.388, 5.824], [9.637, 4.157, 6.572], [4.038, 8.484, 6.033], [7.383, 0.137, 8.448], [5.687, 0.768, 6.639], [4.383, 8.695, 10.91], [5.406, 5.554, 11.899], [10.016, 6.459, 10.963], [10.448, 8.305, 9.114], [4.684, 1.003, 9.814], [8.572, 4.541, 10.425], [1.365, 6.654, 7.762], [8.922, 6.267, 8.192], [8.013, 7.81, 10.235], [2.26, 7.603, 10.023], [2.509, 8.99, 6.139], [6.861, 9.444, 12.023], [2.26, 10.498, 5.614], [3.376, 0.658, 10.708], [4.19, 7.248, 8.41], [8.236, 1.189, 9.316], [9.948, 6.637, 5.846], [6.011, 10.142, 7.78], [7.526, 5.428, 6.152], [3.887, 7.438, 10.019], [5.747, 3.474, 6.554], [5.869, 1.061, 10.909], [4.978, 2.168, 7.093], [1.928, 5.996, 16.858], [9.931, 6.367, 15.559], [4.911, 2.234, 8.737], [9.001, 5.64, 6.701], [8.698, 7.907, 12.91], [5.216, 6.1, 6.514], [1.629, 1.094, 8.038], [1.09, 2.731, 11.932], [0.963, 3.523, 8.201], [3.543, 9.87, 11.727], [9.334, 7.136, 9.542], [7.138, 0.532, 11.799], [0.355, 0.973, 14.34], [7.499, 8.001, 11.788], [4.351, 6.116, 10.792], [6.485, 6.791, 12.221], [2.55, 2.881, 12.533], [6.573, 4.87, 8.607], [2.074, 9.091, 7.692], [0.15, 1.856, 12.98], [8.68, 4.935, 13.125], [0.358, 4.196, 11.837], [0.267, 9.873, 14.053], [9.468, 4.988, 11.699], [6.244, 4.941, 7.0], [4.938, 7.596, 7.042], [1.471, 7.997, 8.687], [6.199, 8.6, 7.314], [1.042, 6.544, 6.163], [1.518, 5.007, 5.879], [0.704, 3.779, 6.599], [9.887, 9.008, 21.548], [0.908, 3.16, 17.406], [6.321, 6.51, 23.804], [9.821, 3.987, 23.614], [6.334, 3.842, 21.39], [8.071, 5.395, 24.096], [8.066, 9.274, 25.55], [8.049, 10.424, 21.95], [6.321, 3.986, 23.612], [6.448, 5.463, 20.018], [2.82, 6.509, 23.805], [9.618, 2.389, 19.597], [4.57, 5.396, 24.096], [1.069, 0.147, 24.082], [8.074, 6.835, 25.616], [8.095, 5.121, 21.944], [9.82, 1.266, 23.796], [1.127, 10.313, 21.898], [8.23, 0.59, 18.027], [10.081, 7.702, 19.827], [4.454, 5.165, 21.748], [4.568, 9.275, 25.554], [4.57, 6.834, 25.619], [1.064, 2.671, 21.516], [6.318, 9.238, 23.6], [4.569, 4.021, 25.565], [9.821, 6.512, 23.794], [4.568, 1.579, 25.61], [9.821, 9.241, 23.598], [6.321, 7.984, 25.186], [4.511, 6.2, 19.751], [2.836, 10.05, 19.724], [2.82, 9.236, 23.599], [8.206, 6.506, 20.166], [9.757, 3.7, 21.444], [4.545, 10.292, 21.941], [4.545, 2.671, 21.559], [1.069, 5.395, 24.095], [9.821, 7.983, 25.181], [1.071, 4.021, 25.567], [1.07, 1.578, 25.612], [4.967, 1.061, 17.751], [2.82, 7.984, 25.187], [2.819, 1.262, 23.794], [1.096, 7.819, 21.897], [2.545, 4.265, 17.773], [9.82, 2.728, 25.194], [6.32, 2.728, 25.192], [9.822, 5.172, 20.004], [9.657, 2.112, 17.417], [8.069, 4.021, 25.568], [6.454, 2.544, 19.703], [2.818, 3.985, 23.611], [4.74, 7.679, 18.332], [7.643, 7.922, 18.857], [4.568, 0.146, 24.08], [1.065, 6.834, 25.616], [6.32, 1.262, 23.798], [8.016, 1.122, 20.141], [2.829, 3.716, 21.454], [8.07, 1.579, 25.614], [2.902, 8.935, 21.472], [2.661, 7.421, 19.969], [2.467, 4.988, 19.803], [1.068, 5.106, 22.026], [1.069, 9.274, 25.552], [1.0, 6.366, 20.499], [8.07, 0.149, 24.081], [6.384, 10.22, 19.89], [8.057, 7.86, 21.626], [6.33, 9.067, 21.548], [2.82, 2.728, 25.19], [1.04, 1.068, 20.006], [2.699, 8.472, 18.024], [7.393, 1.416, 13.077], [8.049, 2.927, 14.422], [2.818, 2.392, 19.256], [3.51, 3.215, 16.314], [4.808, 7.832, 21.202], [1.583, 7.459, 14.544], [0.715, 8.204, 16.977], [8.138, 3.236, 16.761], [5.866, 3.038, 17.295], [8.05, 2.603, 21.649], [6.191, 9.261, 17.727], [0.63, 0.471, 17.831], [2.094, 9.248, 12.156], [6.01, 3.045, 15.082], [9.73, 1.567, 15.366], [7.613, 8.484, 16.207], [2.697, 1.243, 17.073], [3.45, 9.687, 16.465], [2.626, 9.565, 14.481], [0.407, 8.104, 12.724], [9.671, 10.246, 20.014], [4.178, 10.257, 13.151], [1.881, 1.125, 14.962], [4.063, 3.198, 14.08], [9.452, 9.164, 17.983], [4.599, 1.15, 19.967], [8.08, 6.967, 14.808], [4.534, 4.736, 18.286]]}, "structure_after_r2SCAN": {"cell_angstrom": [10.5, 10.5, 31.0], "elements": "O O Si O Si O O O O O Si Si O O O O O O O Si O O Si O O O O O Si O O O O Si O Si O Si O O Si O O O Si O O O Si O Si Si Si Si Si O O O O O O O O O Si Si Si Si O Si O Si Hf O O O Hf Hf O O O O O O Hf Hf O O O O O O O O O O O O O O O Hf Hf O O Hf Hf O O Hf Hf O O O Hf O O Hf Hf Hf O Hf O O O O O Hf O O Hf Hf O Hf O O O O Hf Hf O O Hf Hf Tb Tb O Tb O O O O O O Tb O Tb O O O O O Tb O Tb Tb O O O Tb Tb Tb Tb O", "tags": "000100110111100000111011001101010000010101100100101111111100111110000000112212212121222121111221222222112111122221221122112121122211211112121112111111111111111111111111111111", "positions_angstrom": [[3.497, 2.172, 6.479], [4.709, 10.22, 8.806], [0.591, 2.062, 8.841], [7.375, 2.545, 9.374], [2.102, 1.363, 6.489], [1.678, 7.81, 5.381], [0.88, 2.04, 10.406], [4.721, 5.071, 13.191], [9.574, 1.588, 8.497], [8.462, 0.585, 10.789], [7.13, 4.033, 9.869], [0.912, 6.905, 15.587], [6.148, 4.282, 11.133], [1.025, 2.388, 5.824], [9.637, 4.157, 6.572], [4.038, 8.484, 6.033], [7.383, 0.137, 8.448], [5.687, 0.768, 6.639], [4.397, 8.709, 10.862], [5.399, 5.557, 11.856], [10.01, 6.438, 10.838], [10.448, 8.305, 9.114], [4.701, 1.015, 9.794], [8.603, 4.478, 10.355], [1.365, 6.654, 7.762], [8.922, 6.267, 8.192], [7.981, 7.814, 10.162], [2.246, 7.582, 10.028], [2.509, 8.99, 6.139], [6.834, 9.417, 11.972], [2.26, 10.498, 5.614], [3.385, 0.713, 10.663], [4.19, 7.248, 8.41], [8.236, 1.189, 9.316], [9.948, 6.637, 5.846], [6.011, 10.142, 7.78], [7.526, 5.428, 6.152], [3.883, 7.443, 10.005], [5.747, 3.474, 6.554], [5.873, 1.058, 10.9], [4.978, 2.168, 7.093], [1.978, 6.051, 16.542], [9.917, 6.346, 15.453], [4.911, 2.234, 8.737], [9.001, 5.64, 6.701], [8.725, 7.874, 12.77], [5.216, 6.1, 6.514], [1.629, 1.094, 8.038], [1.134, 2.769, 11.842], [0.963, 3.523, 8.201], [3.581, 9.921, 11.657], [9.311, 7.158, 9.489], [7.133, 0.499, 11.781], [0.352, 0.898, 14.116], [7.486, 7.989, 11.72], [4.361, 6.113, 10.743], [6.489, 6.776, 12.183], [2.609, 2.892, 12.37], [6.573, 4.87, 8.607], [2.074, 9.091, 7.692], [0.148, 1.953, 12.883], [8.765, 4.953, 12.996], [0.443, 4.242, 11.688], [0.218, 9.833, 13.741], [9.53, 4.977, 11.576], [6.244, 4.941, 7.0], [4.938, 7.596, 7.042], [1.471, 7.997, 8.687], [6.199, 8.6, 7.314], [1.042, 6.544, 6.163], [1.518, 5.007, 5.879], [0.704, 3.779, 6.599], [9.969, 8.932, 21.076], [1.037, 3.136, 17.011], [6.404, 6.445, 23.332], [9.904, 3.922, 23.142], [6.43, 3.809, 20.955], [8.154, 5.329, 23.624], [8.15, 9.209, 25.078], [8.12, 10.358, 21.495], [6.404, 3.92, 23.14], [6.546, 5.414, 19.549], [2.903, 6.444, 23.333], [9.723, 2.349, 19.237], [4.653, 5.33, 23.624], [1.152, 0.082, 23.61], [8.157, 6.77, 25.144], [8.185, 5.073, 21.471], [9.903, 1.201, 23.324], [1.218, 10.232, 21.448], [8.302, 0.615, 17.641], [10.191, 7.665, 19.305], [4.538, 5.127, 21.277], [4.651, 9.21, 25.081], [4.654, 6.769, 25.147], [1.153, 2.632, 21.114], [6.401, 9.173, 23.128], [4.652, 3.956, 25.093], [9.904, 6.447, 23.322], [4.651, 1.514, 25.138], [9.904, 9.176, 23.126], [6.404, 7.919, 24.714], [4.614, 6.17, 19.318], [2.938, 10.007, 19.292], [2.903, 9.17, 23.127], [8.296, 6.461, 19.654], [9.838, 3.66, 20.996], [4.634, 10.224, 21.485], [4.64, 2.643, 21.162], [1.152, 5.33, 23.622], [9.904, 7.917, 24.709], [1.154, 3.956, 25.094], [1.153, 1.513, 25.14], [5.089, 1.07, 17.364], [2.903, 7.919, 24.715], [2.902, 1.196, 23.322], [1.154, 7.75, 21.432], [2.635, 4.269, 17.345], [9.903, 2.663, 24.722], [6.403, 2.662, 24.72], [9.908, 5.119, 19.53], [9.77, 2.115, 17.115], [8.152, 3.956, 25.096], [6.545, 2.515, 19.302], [2.902, 3.92, 23.139], [4.817, 7.638, 17.907], [7.691, 7.895, 18.428], [4.652, 0.08, 23.608], [1.148, 6.768, 25.144], [6.403, 1.197, 23.326], [8.096, 1.067, 19.732], [2.911, 3.663, 20.982], [8.153, 1.514, 25.142], [3.001, 8.873, 21.032], [2.774, 7.361, 19.58], [2.547, 4.952, 19.339], [1.149, 5.06, 21.551], [1.152, 9.208, 25.08], [1.076, 6.314, 20.029], [8.153, 0.083, 23.609], [6.468, 10.175, 19.444], [8.158, 7.791, 21.144], [6.442, 8.994, 21.081], [2.903, 2.662, 24.718], [1.127, 1.01, 19.624], [2.751, 8.416, 17.65], [7.37, 1.362, 13.065], [8.229, 2.964, 14.212], [2.917, 2.379, 18.904], [3.613, 3.152, 15.94], [4.916, 7.78, 20.759], [1.53, 7.281, 14.103], [0.881, 8.342, 16.381], [8.304, 3.318, 16.498], [6.012, 3.077, 17.006], [8.134, 2.551, 21.237], [6.153, 9.343, 17.246], [0.728, 0.454, 17.459], [2.126, 9.327, 12.006], [6.206, 3.226, 14.824], [9.729, 1.442, 15.152], [7.732, 8.556, 15.865], [2.812, 1.213, 16.762], [3.686, 9.635, 16.17], [2.578, 9.43, 14.312], [0.436, 8.096, 12.362], [9.736, 10.199, 19.577], [4.198, 10.286, 13.089], [1.877, 1.0, 14.719], [4.259, 3.055, 13.807], [9.476, 9.15, 17.486], [4.695, 1.111, 19.597], [8.058, 6.883, 14.62], [4.622, 4.721, 17.841]]}, "notes_on_the_results": {"known_limit": "Where our DFT code holds a lanthanide's 4f shell in the core, it uses pslibrary's PAW files with an added f projector. That projector was set by agreement with VASP, so a repeat in VASP isn't wholly independent. "}, "run_times": ["melt and quench of 2 cells with the learned potential PET-MAD, 64 runs (174 atoms): 2,714 to 5,619 s each on 4 vCPUs (AMD EPYC, Intel Xeon).", "r²SCAN relaxation in our DFT code, 128 runs (174 atoms): 144 to 793 s each on 16 vCPUs (AMD EPYC, Intel Xeon).", "HSE06 single point in our DFT code, 4 runs (174 atoms): 538 to 1,112 s each on 16 vCPUs (AMD EPYC, Intel Xeon)."]}